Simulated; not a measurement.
{"formula": "Na3AuGe4", "space_group": "Pmmn", "property": "electric field gradients and quadrupole couplings", "method": {"name": "r²SCAN", "program": "dft", "known_error": "These runs use's own PAW data, which differ from the ground state's."}, "notes": ["The gradients are for atoms at rest. Vzz is the tensor's principal value of largest size. A coupling is the size of eQVzz/h, for the isotope's tabulated quadrupole moment Q (Stone, IAEA, INDC(NDS)-0833, 2021). A site's number counts its element's sites in the structure's order.", "Spin–orbit coupling is left out, which can move the gradients at and beside Au. In our tests it moved some heavy elements' by next to nothing, and Bi's in Bi₂Se₃ by over half."], "caution": "Some of these results are doubtful; see the notes after them.", "values": {"sites": {"Na1": {"Vzz_1e21_V_per_m2": 1.42, "asymmetry": 0.95, "isotope": "23Na", "quadrupole_coupling_size_MHz": 3.57, "highest_NQR_line_MHz": 2.04}, "Na2": {"Vzz_1e21_V_per_m2": -0.95, "asymmetry": 0.63, "isotope": "23Na", "quadrupole_coupling_size_MHz": 2.38, "highest_NQR_line_MHz": 1.26}, "Au": {"Vzz_1e21_V_per_m2": -35.4, "asymmetry": 0.64, "Vzz_axis": "along c", "isotope": "197Au", "quadrupole_coupling_size_MHz": 468, "highest_NQR_line_MHz": 249}, "Ge1": {"Vzz_1e21_V_per_m2": -4.17, "asymmetry": 0.51, "isotope": "73Ge", "quadrupole_coupling_size_MHz": 19.7, "highest_NQR_line_MHz": 3.22}, "Ge2": {"Vzz_1e21_V_per_m2": 6.51, "asymmetry": 0.69, "isotope": "73Ge", "quadrupole_coupling_size_MHz": 30.9, "highest_NQR_line_MHz": 4.94}}}, "structure": {"origin_choice": 2, "cell": {"a": 5.695, "b": 11.044, "c": 6.003}, "sites": [["Na", "2a", 0.25, 0.25, 0.0487], ["Na", "4e", 0.25, 0.0007, 0.6798], ["Au", "2b", 0.25, 0.75, 0.8168], ["Ge", "4e", 0.25, 0.6273, 0.188], ["Ge", "4f", 0.489, 0.25, 0.5417]], "relaxed_in": "r²SCAN", "starting_structure": "a calculated one from the Alexandria database"}, "ground_state": {"method": "r²SCAN", "program": "dft", "energy_above_hull_meV_per_atom": 19, "magnetic_order": "none"}, "notes_on_the_results": {"notes": ["By Löwdin's projections in the DFT code, Au's d orbitals hold 9.68 electrons, and dxy + dx²−y² − (dxz + dyz)/2 − dz² is +0.13, with z along the axis of Vzz. These counts move charge from anions to cations, so they compare only between sites with like neighbours, and to about 0.03 electron. A positive imbalance makes Vzz more positive, but uneven p orbitals, which aren't counted, often outweigh it.", "The gradient at Au is less sure than the known error says. Those of linear gold(I) were 11 to 38% too small, and those of square-planar gold(III) up to 1.9 mm/s off, most of all where the measured one is near zero.", "At Na1, Na2, Ge1 and Ge2, a coarser mesh of k-points may change the gradient by up to a quarter, or by 0.04 × 10²¹ V/m² where it is small.", "Where the asymmetry is near 1, Vzz's sign and axis say little.", "The remaining notes are on the crystal's structure and ground state.", "Another structure of this formula, one built by analogy with a form of K₃AuGe₄, in space group Pmmn too, with much the same sites but 3% larger in volume, lies 5 meV per atom below the crystal."]}, "run_times": {"this_property": ["r²SCAN single point with electric field gradients (16 atoms, 540 k-points): 83 s on 4 vCPUs (Intel Xeon).", "r²SCAN single point with electric field gradients on a coarser k-mesh as a check (16 atoms, 252 k-points): 24 s on 4 vCPUs (AMD EPYC).", "r²SCAN single point (16 atoms, 252 k-points): 13 s on 16 vCPUs (AMD EPYC).", "Together these used 11 vCPU-minutes."]}}